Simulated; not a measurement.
{"formula": "K2CO3", "space_group": "P2_1/c", "property": "relaxed structure and formation energy", "method": {"name": "r²SCAN", "program": "dft", "known_error": "On oxides and halides in our tests, it missed measured formation enthalpies by 0.07 eV per atom and volumes by 1% on average. Its competing phases and elements may have used one too. Put on one zero, their energies agreed within 0.13 meV per atom in nine of ten, but about one magnetic run in fifty ended in another state."}, "notes": ["A learned potential took the relaxation's first steps, and DFT finished it. No distortion of lower symmetry was looked for, except any that an order of spins or orbitals brings, so the crystal may be unstable against one.", "The hull is built from a list of measured and predicted phases of these elements, in the same method. Most of those were relaxed by a learned potential and then loosely by DFT, which in a few left the potential's cell as it was.", "A label such as K1 counts that element's sites, in the structure's order.", "The formation energy is relative to bcc K, graphite and O₂ molecules.", "The gap in r²SCAN is typically 20 to 30% too narrow, by our tests."], "structure": {"cell": {"a": 5.636, "b": 9.784, "c": 6.839, "beta": 99.38}, "sites": [["K", "4e", 0.2362, 0.2358, 0.4698], ["K", "4e", 0.2595, 0.5824, 0.2955], ["C", "4e", 0.2524, 0.5829, 0.7483], ["O", "4e", 0.0854, 0.6377, 0.8307], ["O", "4e", 0.235, 0.0431, 0.1905], ["O", "4e", 0.4375, 0.6536, 0.7201]], "relaxed_in": "r²SCAN", "before_relaxation": {"source": "a measured one from the Crystallography Open Database", "space_group": "P2_1/c", "cell": {"a": 5.64, "b": 9.839, "c": 6.874, "beta": 98.7}, "sites": [["K", "4e", 0.2391, 0.2398, 0.472], ["K", "4e", 0.2582, 0.5831, 0.2852], ["C", "4e", 0.2545, 0.5826, 0.7511], ["O", "4e", 0.0853, 0.6391, 0.8282], ["O", "4e", 0.2368, 0.043, 0.2014], ["O", "4e", 0.4369, 0.6512, 0.723]]}}, "values": {"formation_energy_eV_per_atom": -1.914, "energy_above_hull_meV_per_atom": 0, "cohesive_energy_eV_per_atom": 4.89, "band_gap_eV": 4.57, "gap_is_direct": true, "least_direct_gap_eV": 4.57, "density_g_per_cm3": 2.47, "volume_Å3_per_atom": 15.5, "magnetic_order": "none", "dimensions_of_bonding": 3, "is_polar": false, "nearest_neighbours_Å": {"C–O": 1.29, "K–O": 2.62}, "neighbours": {"K1": "6 O at 2.62 to 2.80 Å [KO₆ octahedron, angles 82 to 106°]", "K2": "9 O at 2.83 to 3.22 Å", "C": "3 O at 1.29 Å", "O1": "1 C at 1.29 Å and 5 K at 2.62 to 3.22 Å", "O2": "1 C at 1.29 Å and 5 K at 2.64 to 2.99 Å", "O3": "1 C at 1.29 Å and 5 K at 2.65 to 3.00 Å"}, "shortest_distances_of_other_pairs_Å": {"K–C": 3.1, "K–K": 3.42}, "lowest_mixture_of_other_formulas": [{"formula": "K2C2O5", "space_group": "P2_1", "share_of_atoms": 0.5, "formation_energy_eV_per_atom": -1.768, "structure_is_from": "our own calculations"}, {"formula": "K4CO4", "space_group": "P4_2/nmc", "share_of_atoms": 0.5, "formation_energy_eV_per_atom": -1.524, "structure_is_from": "the Materials Project"}], "energy_above_that_mixture_meV_per_atom": -268}, "measured": ["Measured at an unlisted temperature: a = 5.640 Å, b = 9.839 Å, c = 6.874 Å and β = 98.70° (Idemoto et al., Journal of Physics and Chemistry of Solids, 1998; COD 9009644). The relaxed volume is 1.3% smaller. In the measured cell, the relaxed fractional coordinates put every atom within 0.08 Å of its measured place.", "The measured enthalpy of formation is −1.988 eV per atom, at 298 K, taken here to be of the form with space group P2_1/c (quoted by Wikipedia).", "The measured pressure of the first change of structure is 2.3 GPa, at 298 K, by x-ray diffraction, on a powder, to another P2₁/c phase, between 2.3 and 3.1 GPa (Gavryushkin et al., arXiv:1508.06456, 2015).", "The measured heat capacity is 19.07 J/(K·mol of atoms), at 298 K (quoted by the CRC Handbook of Chemistry and Physics, 2000).", "The measured standard entropy is 25.92 J/(K·mol of atoms), at 298 K (quoted by the CRC Handbook of Chemistry and Physics, 2000).", "The measured isotropic chemical shift of its C atoms is 171 ppm, relative to tetramethylsilane, by solid-state NMR (Ezzatpour Ghadim et al., ChemistryOpen, 2026).", "A measured enthalpy of formation is usually for about 298 K, and from the elements in their standard states. It includes zero-point motion and the heat that the compound and its elements take up from 0 K, which a calculated formation energy leaves out.", "Measured: density 2.428 g/cm³ (monoclinic).", "Measured: density 2.43 g/cm³ (298 K).", "Measured: formation enthalpy -1150.2 kJ/mol, or -1.9868 eV/atom (powder, 298.15 K, solution calorimetry).", "Measured: formation enthalpy -1151 kJ/mol (298 K).", "Measured: volume 15.66 Å³/atom (diffraction).", "Measured: volume 15.71 Å³/atom (diffraction)."], "notes_on_the_results": {"notes": ["Another structure of this formula, one from the Materials Project in space group C2/c, lies 2 meV per atom above the crystal, which counts as a tie, and has nearly the same volume.", "The relaxed crystal is itself among the listed phases, one from the Materials Project, and the Materials Project or the COD lists a sample in its space group.", "No moments survive from a start with parallel spins.", "The band gap is direct, at Γ. The valence bands are as high at the zone-boundary point k = (0, 0, 0.5), to within 0.01 eV. Here k is in the reciprocal axes of the conventional cell."]}, "run_times": {"relaxation_and_ground_state": ["r²SCAN single point (24 atoms, 24 k-points, spin-polarised): 22 s on 4 vCPUs (AMD EPYC).", "r²SCAN single point (24 atoms, 120 k-points): 12 s on 16 vCPUs (AMD EPYC).", "r²SCAN relaxation (24 atoms, 24 k-points, 5 steps): 9 s on 16 vCPUs (AMD EPYC).", "r²SCAN single point with band energies, 2 runs (24 atoms, 24 k-points): 8 s (bands at 21 k-points) and 12 s (bands at 77 k-points) on 16 vCPUs (AMD EPYC).", "Together these used 12 vCPU-minutes."]}}